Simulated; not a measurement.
{"formula": "Zr2Ir2BiAs", "space_group": "Pm", "property": "band gap", "method": {"name": "HSE06, without phonons or spin–orbit coupling, but for the values that name the coupling", "program": "dft", "known_error": "In our tests on nine compounds of Pd, Pt or Ir without moments, none an oxide, fluoride or chloride, HSE06 missed the measured gap by 0.3 eV on average, either way."}, "notes": ["In our tests on eight semiconductors of Ru or Ir, HSE06's gaps were 0.3 eV wider than measured on average, and r²SCAN's were the nearer in six.", "The change that spin–orbit coupling makes to the gap is from HSE06 made self-consistent with it.", "The remaining notes are on the crystal's structure and ground state.", "The ground state's band edges weren't searched for again with spin–orbit coupling, so its gap with that may be too wide. The ground state's two gaps alone don't show whether spin–orbit coupling has inverted the bands."], "caution": "Some of these results are doubtful; see the notes after them.", "structure": {"cell": {"a": 10.89, "b": 4.443, "c": 10.911, "beta": 109.5}, "sites": [["Zr", "1a", 0, 0, 0], ["Zr", "1a", 0.2417, 0, 0.7544], ["Zr", "1a", 0.4909, 0, 0.5081], ["Zr", "1a", 0.7497, 0, 0.27], ["Zr", "1b", 0.1206, 0.5, 0.3921], ["Zr", "1b", 0.3748, 0.5, 0.1343], ["Zr", "1b", 0.6141, 0.5, 0.8768], ["Zr", "1b", 0.874, 0.5, 0.6327], ["Ir", "1a", 0.0007, 0, 0.7543], ["Ir", "1a", 0.2411, 0, 0.5134], ["Ir", "1a", 0.5049, 0, 0.2678], ["Ir", "1a", 0.745, 0, 0.0067], ["Ir", "1b", 0.1237, 0.5, 0.1218], ["Ir", "1b", 0.3623, 0.5, 0.875], ["Ir", "1b", 0.6102, 0.5, 0.6245], ["Ir", "1b", 0.8739, 0.5, 0.3943], ["Bi", "1a", 0.2449, 0, 0.2586], ["Bi", "1a", 0.4953, 0, 0.009], ["Bi", "1a", 0.7444, 0, 0.7546], ["Bi", "1b", 0.8728, 0.5, 0.1345], ["As", "1a", 0.9963, 0, 0.5113], ["As", "1b", 0.1228, 0.5, 0.8803], ["As", "1b", 0.3676, 0.5, 0.6331], ["As", "1b", 0.6207, 0.5, 0.3873]], "relaxed_in": "r²SCAN", "starting_structure": "a calculated one from the Open Quantum Materials Database"}, "values": {"band_gap_eV": 0.84, "gap_type": "direct", "valence_top_at": "Γ", "conduction_bottom_at": "Γ", "least_direct_gap_eV": 0.84, "band_gap_with_spin_orbit_eV": 0.66, "least_direct_gap_with_spin_orbit_eV": 0.66}, "ground_state": {"method": "r²SCAN", "program": "dft", "energy_above_hull_meV_per_atom": 30, "band_gap_eV": 0.48, "band_gap_with_spin_orbit_eV": 0.31, "magnetic_order": "none"}, "notes_on_the_results": {"notes": ["In so narrow a gap the coupling may have inverted the bands, which this calculation doesn't check."]}, "run_times": {"this_property": ["HSE06 single point with band energies, 2 runs (24 atoms): 41 s (20 k-points, bands at 3 k-points) and 67 s (48 k-points, bands at 4 k-points) on 32 vCPUs.", "HSE06 single point with band energies (24 atoms, 12 k-points, bands at 6 k-points): 26 s on 16 vCPUs (AMD EPYC).", "HSE06+SOC single point (24 atoms, 20 k-points): 6.9 min on 32 vCPUs (Intel Xeon).", "Together these used 4.7 vCPU-hours."]}}